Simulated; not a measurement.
{"formula": "CoPuF5", "space_group": "C2/c", "property": "magnetic ground state among collinear orders", "method": {"name": "r²SCAN+U (U = 2.3 eV on Co)", "program": "dft", "known_error": "On oxides and halides with a U in our tests, it told rightly whether a magnet has a net moment or is an antiferromagnet in 158 of 184, missed measured ordered moments by 0.3 μB on average, and gave an order to 10 of 11 that really have none."}, "notes": ["The moments are spins alone, and a site's is that within a sphere whose radius is about 0.4 of its atom's shortest bond.", "The values with spin–orbit coupling rest on a further run, with no atom moved and the spins started along c. All the others leave it out. A small change in an actinide's spin doesn't show that the coupling matters little.", "A partly filled 5f shell has several states in r²SCAN, and a calculation can end in one that is up to 0.1 eV per atom above the lowest, with another gap and another ranking of the magnetic orders.", "The moments on plutonium are the spins alone, without the orbital moment, which opposes the spin and is usually as large or larger. The real moments on plutonium, and their order, may be quite different, or they may vanish. With five 5f electrons plutonium's real moment is about 1 μB at most, and with six it is zero, so a larger spin here doesn't mean a larger real moment.", "r²SCAN puts the filled 5f levels of plutonium too high and the empty ones too low, so the real gap may be much wider than r²SCAN's, as it was by 1.5 to 2 eV in our tests of three dioxides.", "With spin–orbit coupling a gap in r²SCAN+U is usually too narrow, so it needn't be nearer the real one than the gap without."], "caution": "Some of these results are doubtful; see the notes after them.", "values": {"magnetic_order": "antiferromagnetic", "kind_of_order_is_decided_in_this_method": true, "net_moment_μB_per_formula_unit": 0.0, "site_moments_μB": {"Co": [2.62, -2.62], "Pu": [4.35, -4.35]}, "with_spin_orbit": {"sizes_of_spin_moments_μB": {"Co": 2.62, "Pu": 4.2}}, "without_it_on_the_same_k_points": {"sizes_of_spin_moments_μB": {"Co": 2.62, "Pu": 4.35}}, "list_of_orders": [{"order": "the ground state's order (spins opposed in half of the Co–Pu pairs at 3.61 Å, all of the Co–Co pairs at 3.94 Å, all of the Pu–Pu pairs at 4.00 Å, half of the Co–Pu pairs at 4.19 Å, none at 4.21 Å and half of the Pu–Pu pairs at 5.37 Å)", "energy_meV_per_magnetic_atom": -3.8}, {"order": "spins opposed in half of the Co–Pu pairs at 3.61 Å, all of the Co–Co pairs at 3.94 Å, all of the Pu–Pu pairs at 4.00 Å, half of the Co–Pu pairs at 4.19 Å, half at 4.21 Å and none of the Pu–Pu pairs at 5.37 Å", "energy_meV_per_magnetic_atom": -1.2}, {"order": "spins opposed in half of the Co–Pu pairs at 3.61 Å, all of the Co–Co pairs at 3.94 Å, all of the Pu–Pu pairs at 4.00 Å, half of the Co–Pu pairs at 4.19 Å, half at 4.21 Å and all of the Pu–Pu pairs at 5.37 Å", "energy_meV_per_magnetic_atom": -1.2}, {"order": "parallel spins", "energy_meV_per_magnetic_atom": 0}, {"order": "Co opposed to Pu (spins opposed in all of the Co–Pu pairs at 3.61 Å, none of the Co–Co pairs at 3.94 Å, none of the Pu–Pu pairs at 4.00 Å, all of the Co–Pu pairs at 4.19 Å, all at 4.21 Å and none of the Pu–Pu pairs at 5.37 Å)", "energy_meV_per_magnetic_atom": 7.1}]}, "structure": {"cell": {"a": 9.264, "b": 6.725, "c": 7.876, "beta": 114.93}, "sites": [["Co", "4a", 0, 0, 0], ["Pu", "4e", 0, 0.4498, 0.25], ["F", "4e", 0, 0.0942, 0.25], ["F", "8f", 0.015, 0.3065, 0.9741], ["F", "8f", 0.2344, 0.0295, 0.6245]], "relaxed_in": "r²SCAN+U (U = 2.3 eV on Co)", "starting_structure": "a calculated one from the Alexandria database"}, "ground_state": {"method": "r²SCAN+U", "program": "dft", "energy_above_hull_meV_per_atom": 98}, "notes_on_the_results": {"notes": ["By their coarse meshes of k-points, the list's energies can be several meV off.", "Spins are opposed in half of the Co–Pu pairs at 3.61 Å and in all of the Co–Co pairs at 3.94 Å. The spins form alternating (1 1 −2) layers, 3.4 Å apart. The pairs that F bridges at over 140° are Co–F–Co at 3.94 Å (144°), all opposed; Co–F–Pu at 4.19 Å (141°), half opposed; and Co–F–Pu at 4.21 Å (176°), all parallel.", "This is the lowest state found from 11 collinear starts. The list's distances and energies, per Co or Pu atom, are from rougher runs with fewer k-points, on the structure relaxed from parallel spins. With the full k-points, and relaxed only where that promised a gain, this state lies 3.9 meV per Co or Pu atom below parallel spins. Relaxing this order promised next to no gain, so its structure is the one to which the parallel start relaxed. The list leaves out further states, from −1.0 up.", "The electrons with a U may settle in several states, and this is the lowest that a search found in this cell.", "The ground state's band edges weren't searched for again with spin–orbit coupling, so its gap with that may be too wide."]}}